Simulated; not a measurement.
{"formula": "CdRuTeO6", "space_group": "P-31c", "property": "magnetic ground state among collinear orders", "method": {"name": "r²SCAN", "program": "dft", "known_error": "On insulators without a U in our tests, it told rightly whether a magnet has a net moment or is an antiferromagnet in 124 of 135, missed measured ordered moments by 0.4 μB on average, and gave an order to 9 of 22 that really have none. Its competing phases and elements may have used any of our builds. Put on one zero, their energies agreed within 0.13 meV per atom in nine of ten, but about one magnetic run in fifty ended in another state."}, "notes": ["The moments are spins alone, and a site's is that within a sphere whose radius is about 0.4 of its atom's shortest bond. That holds only a third to three quarters of a 4d or 5d ion's spin.", "The values with spin–orbit coupling rest on a further run, with no atom moved and the spins started along c. All the others leave it out.", "The magnetic orders were compared without spin–orbit coupling, which is strong on Ru, and can change which is lowest."], "caution": "Some of these results are doubtful; see the notes after them.", "values": {"magnetic_order": "antiferromagnetic", "kind_of_order_is_decided_in_this_method": true, "net_moment_μB_per_formula_unit": 0.0, "site_moments_μB": {"Ru": [1.13, -1.13], "O": [0.09, -0.09, 0.0]}, "with_spin_orbit": {"sizes_of_spin_moments_μB": {"Ru": 1.13}}, "without_it_on_the_same_k_points": {"sizes_of_spin_moments_μB": {"Ru": 1.13}}, "list_of_orders_from_another_structure_or_filling": [{"order": "the ground state's order (spins opposed in none of the Ru–Ru pairs at 5.21 Å and all at 5.65 Å)", "energy_meV_per_magnetic_atom": -2.3}, {"order": "spins opposed in none of the Ru–Ru pairs at 5.21 Å and half at 5.65 Å", "energy_meV_per_magnetic_atom": -0.8}, {"order": "parallel spins", "energy_meV_per_magnetic_atom": 0}, {"order": "spins opposed in 2/3 of the Ru–Ru pairs at 5.21 Å and 2/3 at 5.65 Å", "energy_meV_per_magnetic_atom": 48}]}, "structure": {"cell": {"a": 5.208, "c": 9.578}, "sites": [["Cd", "2b", 0, 0, 0], ["Ru", "2c", "1/3", "2/3", 0.25], ["Te", "2d", "2/3", "1/3", 0.25], ["O", "12i", 0.0054, 0.3674, 0.6394]], "relaxed_in": "r²SCAN", "starting_structure": "a calculated one from the Alexandria database"}, "ground_state": {"method": "r²SCAN", "program": "dft", "energy_above_hull_meV_per_atom": 14}, "notes_on_the_results": {"notes": ["By their coarse meshes of k-points, the list's energies can be several meV off.", "The runs in the list of orders had another structure, spin state or filling of the orbitals than the ground state, so their energies don't measure the coupling of its spins.", "Spins are parallel out to 5.21 Å, and opposed in all of the Ru–Ru pairs at 5.65 Å and in all at 7.69 Å. The spins form alternating (001) layers, 4.8 Å apart.", "This is the lowest state found from seven collinear starts. The list's distances and energies, per Ru, are from rougher runs with fewer k-points, on the structure to which parallel spins first relaxed. With the two compared states relaxed and with the full k-points, this state lies 1.5 meV per Ru below parallel spins. The list leaves out further states, from +49 up. In the list, the states at −2.3, −0.8 and 0 are metals.", "Parallel spins gain 34 meV per Ru by a distortion that changes the crystal's symmetry, to which an opposed order led, and the comparison allows for that.", "A distortion to a lower symmetry strains the crystal by up to 1.1% and shifts atoms by up to 0.04 Å, which is averaged out in the structure that is given. Before that averaging, Ru has 6 O (4 at 1.96 and 2 at 2.04 Å).", "Without a U, the gap in r²SCAN of a compound with moments on an open d shell can be several times too narrow."]}}